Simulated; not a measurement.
{"formula": "Y5BiS4", "space_group": "C2/m", "property": "plasma frequency and Fermi velocity", "method": {"name": "r²SCAN", "program": "The DFT code and BoltzTraP2 26.3.1", "known_error": "In our tests on 28 metals, its plasma frequencies missed the measured ones by 13% in the median and were mostly too high, most of all in the magnets Fe and FeSn, at 1.7 and 2.6 times the measured."}, "notes": ["BoltzTraP2 interpolated the bands from 1909 irreducible k-points. The sums over the Fermi surface are at 300 K, without spin–orbit coupling. The plasma frequency is Drude's, unscreened. All electrons are taken to have one mean free path λ, which isn't calculated. Correlations that make electrons heavier are left out."], "values": {"plasma_frequency_eV": 3.75, "rms_fermi_velocity_1e5_m_per_s": 5.21, "resistivity_times_mean_free_path_1e-16_ohm_m2": 19.4, "lowest_plasma_frequency_eV": 2.92, "highest_plasma_frequency_eV": 4.37, "resistivity_times_mean_free_path_along_best_axis_1e-16_ohm_m2": 14.9, "resistivity_times_mean_free_path_along_worst_axis_1e-16_ohm_m2": 29.2}, "structure": {"cell": {"a": 13.299, "b": 4.019, "c": 9.903, "beta": 119.24}, "sites": [["Y", "2a", 0, 0, 0], ["Y", "4i", 0.2093, 0, 0.8193], ["Y", "4i", 0.3913, 0, 0.6191], ["Bi", "2c", 0, 0, 0.5], ["S", "4i", 0.2044, 0, 0.2921], ["S", "4i", 0.4056, 0, 0.1023]], "relaxed_in": "r²SCAN", "starting_structure": "a calculated one from the Alexandria database"}, "ground_state": {"method": "r²SCAN", "program": "dft", "energy_above_hull_meV_per_atom": 68, "magnetic_order": "none"}, "notes_on_the_results": {"notes": ["The plasma frequency is 4.37 eV along b, 3.81 at 10° from a and 2.92 at 10° from the normal to the ab plane, with a root mean square of 3.75. On their own k-mesh, these sums have 0.46 states per eV and atom at the Fermi level.", "The resistivity times λ is 14.9 × 10⁻¹⁶ Ω m² along b, 18.7 at 9° from a and 29.2 at 9° from the normal to the ab plane, with a harmonic mean of 19.4."]}, "run_times": {"this_property": ["r²SCAN single point with band energies, 7 runs (10 atoms, 200 k-points): from 8 s (bands at 262 k-points) to 42 s (bands at 111 k-points) on 16 vCPUs, summing to 2.4 min.", "BoltzTraP2, band interpolation and Boltzmann transport, 4 runs (10 atoms, 5 bands): from 3 s (111 irreducible k-points) to 15 s (1,909 irreducible k-points) on 4 vCPUs (AMD EPYC), summing to 27 s.", "Together these used 40 vCPU-minutes."]}}